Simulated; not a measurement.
{"formula": "PbWO4", "space_group": "I4_1/a", "property": "relaxed structure and ground state", "method": {"name": "PBE0", "program": "dft", "in_general": "The crystal is relaxed with density functional theory in a plane-wave PAW code, using PBE0, a hybrid functional with a quarter of exact exchange, with spin. DFT starts from a learned potential's guess (PET-MAD or PET-OMat) where that lies near the starting structure, and from the starting structure too where the guess goes far. A few collinear magnetic orders are tried wherever a moment survives, and the relaxation keeps the starting symmetry unless such an order lowers it. All this is at 0 K, for perfectly ordered crystals, without zero-point energy, spin–orbit coupling, a Hubbard U or long-range dispersion forces. Here r²SCAN relaxes each crystal first and searches its magnetic orders. PBE0 then relaxes it again on a coarser k-mesh, and its energy is corrected to the usual mesh by the change that r²SCAN shows between the two. In HSE06, where we tested it, that leaves an error of about 2 meV per atom in an insulator, and up to 20 in a metal. Where both functionals give a crystal no moments and a gap of over 0.15 eV, and r²SCAN shows that the coarser mesh displaces its structure, that is corrected in the same way.", "caveats": ["Spin–orbit coupling, which is left out, may narrow this gap. In our tests on 186 insulators with lead, pooled over methods from PBE and r²SCAN to hybrids and G₀W₀, it took 0.3 eV off the gap in the median, and up to 1.4."]}, "structure": {"origin_choice": 2, "cell": {"a": 5.498, "c": 12.105}, "sites": [["Pb", "4a", 0, 0.25, 0.125], ["W", "4b", 0, 0.25, 0.625], ["O", "16f", 0.1379, 0.0183, 0.7063]], "relaxed_in": "PBE0", "starting_structure": "a measured one from the Crystallography Open Database", "before_relaxation": {"space_group": "I4_1/a", "origin_choice": 2, "cell": {"a": 5.432, "c": 12.048}, "sites": [["Pb", "4a", 0, 0.25, 0.125], ["W", "4b", 0, 0.25, 0.625], ["O", "16f", 0.1416, 0.0158, 0.7092]]}}, "values": {"volume_Å3_per_atom": 15.25, "density_g_per_cm3": 8.26, "formation_energy_eV_per_atom": -1.901, "band_gap_eV": 5.31, "least_direct_gap_eV": 5.42, "magnetic_order": "none"}, "measured": ["Measured at 290 K: a = 5.432 Å and c = 12.048 Å (Chipaux et al., Journal of Alloys and Compounds, 2001; COD 9009813). The relaxed volume is 2.9% larger. In the measured cell, the relaxed fractional coordinates put every atom within 0.05 Å of its measured place."], "notes_on_the_results": {"notes": ["Relaxed PbWO₄: space group I4_1/a, 12 atoms in the primitive cell, 15.25 Å³ per atom, 8.26 g/cm³", "Neighbours: Pb has 8 O (4 at 2.63 and 4 at 2.67 Å) [PbO₈ triangular dodecahedron]. W has 4 O at 1.78 Å [WO₄ tetrahedron]. O has 1 W at 1.78 Å and 2 Pb at 2.63 and 2.67 Å. The shortest Pb–W distance is 3.89 Å.", "Formation energy: −1.901 eV per atom, from fcc Pb (space group Fm-3m), bcc W (space group Im-3m) and O₂ molecules.", "Magnetism: no moments.", "r²SCAN had relaxed the crystal to 15.06 Å³ per atom.", "Band gap (PBE0): 5.31 eV, indirect, from a point near k = (0.33, 0.39, 0) to a point near k = (0.47, 0.02, 0). The least direct gap is 5.42 eV, at a point near k = (0.46, 0.01, 0). Spin–orbit coupling, which is left out, may narrow this gap. In our tests on 186 insulators with lead, pooled over methods from PBE and r²SCAN to hybrids and G₀W₀, it took 0.3 eV off the gap in the median, and up to 1.4. On this structure r²SCAN's gap is 3.81 eV, and its least direct gap is 3.92 eV. Here k is in the reciprocal axes of the conventional cell."]}, "run_times": {"this_calculation": ["r²SCAN single point, 3 runs (12 atoms): from 6 s (16 k-points) to 41 s (75 k-points, spin-polarised) on 4 vCPUs (Intel Xeon), summing to 54 s.", "r²SCAN relaxation (12 atoms, 75 k-points, 6 steps): 65 s on 4 vCPUs (Intel Xeon).", "r²SCAN relaxation (12 atoms, 200 k-points, 2 steps): 13 s on 16 vCPUs (Intel Xeon).", "PBE0 relaxation (12 atoms, 16 k-points, 6 steps): 2.9 min on 16 vCPUs (Intel Xeon).", "r²SCAN single point with band energies, 3 runs (12 atoms, 75 k-points): from 5 s (bands at 21 k-points) to 12 s (bands at 15 k-points) on 4 vCPUs (Intel Xeon), summing to 26 s.", "PBE0 single point with band energies (12 atoms, 32 k-points, bands at 3 k-points): 70 s on 16 vCPUs (Intel Xeon).", "Together these used 78 vCPU-minutes."]}}